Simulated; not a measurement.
{"formula": "Fr2RbCmCl6", "space_group": "Fm-3m", "property": "relaxed structure and formation energy", "method": {"name": "r²SCAN+rVV10", "program": "dft", "known_error": "On compounds of Pa to Cm in our tests, with or without rVV10, it missed over 50 measured formation enthalpies by 0.07 to 0.08 eV per atom and 147 volumes by 2.2% on average."}, "notes": ["DFT took every step of the relaxation. No distortion of lower symmetry was looked for, except any that an order of spins or orbitals brings, so the crystal may be unstable against one.", "The values with spin–orbit coupling rest on a further run, with no atom moved and the spins started along c. All the others leave it out. With Pa to Cm we haven't tested the coupling's effect on the formation energy against measurement, and it can differ much between functionals and between programs.", "The hull is built from a list of measured and predicted phases of these elements, in the same method. Most of those were relaxed by a learned potential and then loosely by DFT, which in a few left the potential's cell as it was.", "The density takes Cm's mass number as 247.", "Our list of phases has no other structure of this formula, so none was compared.", "Nearly all the compounds of Cm and Fr from which the hull is built are copies of like elements' compounds, so a missing competing phase is likelier than usual.", "Francium and curium have no stable isotopes, so this crystal is radioactive.", "The gap of a halide in r²SCAN+rVV10 is typically 25 to 35% too narrow, by our tests.", "With spin–orbit coupling a gap in r²SCAN+rVV10 is usually too narrow, so it needn't be nearer the real one than the gap without.", "r²SCAN+rVV10 can choose the wrong magnetic order, or give one to a crystal that really has none."], "caution": "Some of these results are doubtful; see the notes after them.", "values": {"formation_energy_eV_per_atom": -2.432, "energy_above_hull_meV_per_atom": 35, "band_gap_eV": 4.19, "gap_is_direct": false, "least_direct_gap_eV": 4.69, "density_g_per_cm3": 4.37, "volume_Å3_per_atom": 37.64, "magnetic_order": "ferromagnetic", "kind_of_order_is_decided_in_this_method": false, "net_moment_μB_per_formula_unit": 7.0, "formation_energy_with_spin_orbit_eV_per_atom": -2.423, "band_gap_with_spin_orbit_eV": 3.65, "dimensions_of_bonding": 3, "is_polar": false, "nearest_neighbours_Å": {"Cm–Cl": 2.68, "Rb–Cl": 3.05, "Fr–Cl": 4.06}, "neighbours": {"Fr": "12 Cl at 4.06 Å [FrCl₁₂ cuboctahedron]", "Rb": "6 Cl at 3.05 Å [RbCl₆ octahedron]", "Cm": "6 Cl at 2.68 Å [CmCl₆ octahedron]", "Cl": "1 Cm at 2.68 Å, 1 Rb at 3.05 Å and 4 Fr at 4.06 Å"}, "lowest_mixture_of_other_formulas": [{"formula": "Fr3CmCl6", "space_group": "C2/c", "share_of_atoms": 0.5, "formation_energy_eV_per_atom": -2.461, "structure_is_by_analogy": true}, {"formula": "Rb2CmCl5", "space_group": "Pnma", "share_of_atoms": 0.4, "formation_energy_eV_per_atom": -2.525, "structure_is_by_analogy": true}, {"formula": "FrCl", "space_group": "Pm-3m", "share_of_atoms": 0.1, "formation_energy_eV_per_atom": -2.266, "structure_is_by_analogy": true}], "energy_above_that_mixture_meV_per_atom": 35}, "structure": {"cell": {"a": 11.461}, "sites": [["Fr", "8c", 0.25, 0.25, 0.25], ["Rb", "4a", 0, 0, 0], ["Cm", "4b", 0.5, 0.5, 0.5], ["Cl", "24e", 0.2661, 0, 0]], "relaxed_in": "r²SCAN+rVV10", "before_relaxation": {"source": "a guess, made by putting other elements into another crystal's structure, with its cell estimated from like compounds, by learned potentials and a fit to DFT's volumes", "space_group": "Fm-3m", "cell": {"a": 11.7}, "sites": [["Fr", "8c", 0.25, 0.25, 0.25], ["Rb", "4a", 0, 0, 0], ["Cm", "4b", 0.5, 0.5, 0.5], ["Cl", "24e", 0.2671, 0, 0]]}}, "notes_on_the_results": {"notes": ["The formation energy is relative to bcc Fr (a calculated form, as the solid has never been made), bcc Rb, antiferromagnetic distorted double hcp Cm and Cl₂ molecules.", "The relaxed crystal is itself among the listed phases, one built by analogy with a form of Cs₂RbCeCl₆.", "The magnetic order is undecided, since the lowest states are too close to rank with confidence. The spins lie 8.1 Å or more apart and hardly couple, so they would be paramagnetic at all but the lowest temperatures.", "The gap depends on the order: in r²SCAN+rVV10 and on the same k-points, another state, with opposed spins and no net moment, has a gap that is 0.06 eV wider.", "The band gap runs from the top of the valence bands at Γ in the majority spin to the bottom of the conduction bands at Γ in the other. The least direct gap within one spin lies at Γ."]}, "run_times": {"relaxation_and_ground_state": ["r²SCAN+rVV10 single point, 5 runs (spin-polarised): from 49 s (10 atoms, 3×3×3 k-mesh, light settings) to 1.7 min (20 atoms, 16 k-points, light settings) on 4 vCPUs (Intel Xeon), summing to 6.1 min.", "r²SCAN+rVV10 relaxation (10 atoms, 3×3×3 k-mesh, spin-polarised, 6 steps): 4.9 min on 4 vCPUs (Intel Xeon).", "r²SCAN+rVV10 relaxation, 3 runs (spin-polarised, 2 steps): from 18 s (10 atoms, 128 k-points) to 53 s (10 atoms, 5×5×5 k-mesh) on 16 vCPUs, summing to 2.0 min.", "r²SCAN+rVV10 single point with band energies (10 atoms, 128 k-points, bands at 22 k-points, spin-polarised): 28 s on 16 vCPUs (Intel Xeon).", "r²SCAN+rVV10 single point with band energies, 2 runs (10 atoms, spin-polarised): 80 s (16 k-points, bands at 8 k-points) and 99 s (128 k-points, bands at 2 k-points) on 4 vCPUs (Intel Xeon).", "r²SCAN+rVV10+SOC single point with band energies, 2 runs (10 atoms, 16 k-points): 62 s (bands at 8 k-points) and 5.4 min (with a search for the band edges over many further k-points) on 16 vCPUs (Intel Xeon).", "Together these used 3.3 vCPU-hours."]}}